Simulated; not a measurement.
{"formula": "Cu2B2SeS3", "space_group": "C2", "property": "surface energy and band edges", "of": {"face": "(1 1 -1)", "terminations": ["S, with Cu at 0.10 Å beneath it as cut", "Se, with CuB at 0.17 Å beneath it as cut"]}, "method": {"name": "r²SCAN on a slab, with HSE06 for the band edges that are marked so", "program": "dft", "known_error": "In our tests on ten faces, ionisation energies were on average 0.4 eV off in HSE06 and 0.8 in r²SCAN, and up to 1.1 and 1.7 too low (MgO), and seven faces' affinities 0.3 and 0.4 eV off on average, and up to 0.9 and 1.2; the surface energy is untested."}, "notes": ["The band edges are the crystal's own, and leave out the face's states in the gap, which either side may hold.", "The cut breaks 6.1 Cu–S (2.25 to 2.27 Å), 3.0 B–S (1.95 Å) and 3.0 B–Se (2.08 Å) bonds per nm², for the two new faces together.", "The slab's two sides differ, so its energy and stress are their means, and any pair of numbers is in the order of the terminations.", "The slab is bare and stoichiometric. A learned potential (PET-OMat) chose its cut and starting positions, from which r²SCAN relaxed it, with its middle held. A reconstruction may have been missed.", "The remaining notes are on the crystal's structure and ground state.", "r²SCAN puts Cu's and Ag's filled d levels too high, so such a compound's gap is typically 0.6 to 1.1 eV too narrow, and can close."], "values": {"mean_surface_energy_J_per_m2": 0.35, "ionisation_energy_eV": [5.19, 5.15], "electron_affinity_eV": [3.39, 3.34], "ionisation_energy_hse06_eV": [5.73, 5.72], "electron_affinity_hse06_eV": [3.16, 3.16], "empty_surface_states_below_conduction_bottom_eV": 0.47, "mean_tensile_surface_stress_averaged_over_directions_N_per_m": 1.5, "outer_atoms_move_out_from_slab_middle_A": [{"S": 0.28}, {"Se": 0.41}]}, "structure": {"cell": {"a": 10.436, "b": 5.014, "c": 5.116, "beta": 118.37}, "sites": [["Cu", "4c", 0.1335, 0, 0.8728], ["B", "4c", 0.1283, 0.5226, 0.3879], ["Se", "2a", 0, 0.3104, 0], ["S", "2b", 0, 0.7168, 0.5], ["S", "4c", 0.2499, 0.7674, 0.3059]], "relaxed_in": "r²SCAN", "starting_structure": "a calculated one from the Open Quantum Materials Database", "slab": {"atoms": 40, "thickness_A": 17.9, "surface_cell": {"a": 5.79, "b": 5.86, "gamma": 104.1}}}, "ground_state": {"method": "r²SCAN", "program": "dft", "energy_above_hull_meV_per_atom": 21, "magnetic_order": "none"}, "notes_on_the_results": {"notes": ["Another cut of this face gives 0.31 J/m², as the mean of its two sides."]}, "run_times": {"this_property": ["The learned potential PET-OMat, first guess at the structure, which DFT may not use (8 atoms): 12 s on 4 vCPUs (Intel Xeon).", "The learned potential PET-OMat, screening and relaxations of candidate slabs, 3 runs (at most 128 atoms): from 52 s (1 face) to 6.2 min (15 faces) on 16 vCPUs (AMD EPYC), summing to 8.6 min.", "r²SCAN single point, 10 runs (cell with vacuum): from 9 s (24 atoms, 16 k-points) to 61 s (80 atoms, 18 k-points) on 16 vCPUs (AMD EPYC), summing to 5.0 min.", "r²SCAN single point, 8 runs: from 8 s (8 atoms, 112 k-points) to 38 s (24 atoms, 16 k-points, cell with vacuum) on 4 vCPUs, summing to 3.2 min.", "r²SCAN relaxation in a fixed cell, 2 runs (24 atoms, 9 k-points, cell with vacuum, 6 steps): 27 to 31 s each on 4 vCPUs (AMD EPYC 9R45).", "r²SCAN relaxation in a fixed cell, 6 runs (cell with vacuum): from 18 s (24 atoms, 12 k-points, 5 steps) to 89 s (80 atoms, 10 k-points, 5 steps) on 16 vCPUs (AMD EPYC), summing to 4.1 min.", "r²SCAN single point with band energies, 4 runs (cell with vacuum): from 67 s (40 atoms, 16 k-points, bands at 38 k-points) to 3.6 min (80 atoms, 18 k-points, bands at 18 k-points) on 16 vCPUs (AMD EPYC), summing to 8.2 min.", "r²SCAN single point with band energies, 2 runs (8 atoms, bands at 1 k-point): 7 s (60 k-points) and 8 s (75 k-points) on 4 vCPUs (AMD EPYC).", "HSE06 single point with band energies (8 atoms, 75 k-points, bands at 3 k-points): 19 s on 16 vCPUs (AMD EPYC).", "HSE06 single point, 4 runs (cell with vacuum): from 2.9 min (24 atoms, 9 k-points) to 49 min (56 atoms, 8 k-points) on 16 vCPUs (AMD EPYC), summing to 61 min.", "Together these used 23 vCPU-hours.", "These runs were for 4 cuts of its faces together."]}}